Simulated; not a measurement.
{"formula": "Nb5Si3", "space_group": "P6_3/mcm", "property": "dilute substitutional solute", "of": {"solute": "As"}, "method": {"name": "r²SCAN supercell, relaxed in a fixed cell and corrected for its strain", "program": "dft", "known_error": "In pure non-magnetic metals, plain r²SCAN missed 22 measured heats of solution by 0.13 eV on average and up to 0.5, 32 changes of volume by 0.6 Å³ and up to 3.8, with transition metals' the worst, and 18 bindings with a vacancy by 0.07 eV and up to 0.2, and all three heats at saturation were 0.3 to 0.7 eV too high; no compound was checked."}, "notes": ["One atom of As took the place of one of Si or Nb in a supercell of 96 atoms that repeats every 10.5 Å, and the atoms were relaxed in the fixed cell. Each of three unlike sites was calculated.", "An element's sites are numbered in the order in which the structure lists them.", "The remaining notes are on the crystal's structure and ground state.", "A real form can lie above another if it is made at high pressure or temperature. DFT can also misrank two forms, as r²SCAN puts rutile above anatase, and hcp Co above bcc."], "values": {"replaces": "Si", "heat_of_solution_from_its_element_eV": -1.36, "chemical_potential_of_the_replaced_atom_for_that_heat_from_its_element_eV": -1.37, "heat_of_solution_at_saturation_eV": 0.31, "change_of_volume_Å3_per_solute_atom": 1.3}, "structure": {"cell": {"a": 7.557, "c": 5.25}, "sites": [["Nb", "4d", "1/3", "2/3", 0], ["Nb", "6g", 0.2506, 0, 0.25], ["Si", "6g", 0.607, 0, 0.25]], "relaxed_in": "r²SCAN", "starting_structure": "a calculated one from the Materials Project"}, "ground_state": {"method": "r²SCAN", "program": "dft", "energy_above_hull_meV_per_atom": 107, "magnetic_order": "none"}, "notes_on_the_results": {"notes": ["Its heat of solution on Si is −1.36 eV, counted from black As (space group Cmce, not its usual form), so dissolving it gives off heat. By these energies the host lies above a mixture of other phases, and so can't grow in equilibrium. The conditions that those would set stand in for its growth, with a chemical potential, counted from the element at 0 K, of −1.37 eV for Si. The heat would be 0.67 eV on Nb2 and 2.26 eV on Nb1. At saturation the heat on Si is 0.31 eV, with chemical potentials, counted from the elements at 0 K, of −1.67 eV for As and −1.37 eV for Si, in equilibrium with solid Nb₃Si₂ from the Materials Project, solid Nb₂Si (structure by analogy) and solid Nb₅Si₂As from Alexandria. That heat depends on how stable solid Nb₂Si and solid Nb₅Si₂As really are, for which only a predicted structure was used. The higher the heat at saturation, the less dissolves. The host lies 46 meV per atom above its competing phases of other formulas, and is taken as level with them for the chemical potentials, which is a convention: setting them by the host and some of those phases could move a heat by many times that much.", "With the As on Si, relaxing moves the nearest atoms: 9 Nb by between 0.05 Å inwards and 0.26 Å outwards; 2 Si by 0.05 Å outwards on average. The As ends 0.10 Å off the site, and as nearest neighbours has 9 Nb at 2.61 to 3.08 Å and 2 Si at 3.16 to 3.21 Å. By the cell's stress and the host's bulk modulus, each atom of As would swell the crystal by 1.3 Å³, or 8% of a mean atom's volume. The solute is set against the supercell relaxed without it, which lies 0.08 eV under the undistorted crystal. This state has no moments, and no run started with one on the solute.", "On Nb2 the As would change the volume by +7.9 Å³, ends 1.85 Å off the site, and has 5 Nb at 2.48 to 2.71 Å and 2 Si at 2.96 Å. On Nb1 it would change the volume by −1.5 Å³, and has 6 Si at 2.51 to 3.04 Å and 4 Nb at 2.54 to 2.80 Å.", "No site between the atoms was calculated. Each cell was relaxed again after the As had been pushed 0.3 Å off its place, so that no symmetry could hold it. That lowered the cell's energy by 0.04 eV for the lone As on Si, 1.16 eV for the lone As on Nb2 and 0.15 eV for the lone As on Nb1, and the results above are for those forms. A lower form may still have been missed. Zero-point motion and the entropy of vibrations are left out.", "The remaining notes are on the crystal's structure and ground state.", "The crystal lies 107 meV per atom above another structure of this formula, a measured one (COD 1528784) in space group I4/mcm."]}, "run_times": {"this_property": ["Choice of a supercell: 2 s on 16 vCPUs (AMD EPYC).", "r²SCAN single point, 21 runs: from 11 s (16 atoms, 900 k-points) to 9.4 min (96 atoms, 150 k-points) on 16 vCPUs, summing to 81 min.", "r²SCAN relaxation in a fixed cell, 12 runs (96 atoms, 12 k-points): from 56 s (5 steps) to 5.9 min (22 steps) on 16 vCPUs (AMD EPYC), summing to 29 min.", "Together these used 29 vCPU-hours.", "Its runs, timed or not, include those on the perfect crystal, but not any shared ones behind its elements' energies and its competing phases."]}}